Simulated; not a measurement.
{"formula": "USi2", "space_group": "I4_1/amd", "property": "relaxed structure and ground state", "method": {"name": "OFR2", "program": "VASP 6.6.1", "in_general": "The crystal is relaxed with density functional theory in VASP, a plane-wave PAW code, using OFR2, a meta-GGA functional that takes the density's Laplacian in place of the orbitals' kinetic energy, with spin. DFT starts from a learned potential's guess (PET-MAD or PET-OMat) where that lies near the starting structure, and from the starting structure too where the guess goes far. A few collinear magnetic orders are tried wherever a moment survives, and the relaxation keeps the starting symmetry unless such an order lowers it. All this is at 0 K, for perfectly ordered crystals, without zero-point energy, spin–orbit coupling, a Hubbard U or long-range dispersion forces. VASP gives the energies, forces and stresses, and our own optimiser moves the atoms and the cell, with the stress corrected for the finite cutoff. In our tests 14 of 17 magnets with up to four atoms gave a result, for 4 to 38 core-hours each, and most larger ones hadn't after three hours on 16 CPUs. Its stress missed its energy's slope by enough to move the volumes of elemental H, Mn and Fe by 4 to 5%, and its forces on Zr were noisy by up to 0.08 eV/Å. Two elements that it doesn't take here converged in it to energies that seem too low by over 0.1 eV per atom, and a compound could do the same.", "caveats": ["The moments on uranium are the spins alone, without the orbital moment, which opposes the spin and is usually as large or larger. The real moments on uranium, and their order, may be quite different, and in many such metals they vanish.", "Spin–orbit coupling, which is left out, splits the 5f bands of uranium, and DFT can miss strong correlation in them, so the real states at the Fermi level may be quite different.", "In our tests this functional took one or more elements, which it isn't run on, to energies that seem too low by over 0.1 eV per atom. A compound could do the same.", "Real samples usually lack some of their Si. This is the ideal structure, with none missing."]}, "notes": ["The moments on uranium are the spins alone, without the orbital moment, which opposes the spin and is usually as large or larger. The real moments on uranium, and their order, may be quite different, and in many such metals they vanish.", "Uranium has no stable isotope, so this crystal is radioactive."], "caution": "Some of these results are doubtful; see the notes after them.", "structure": {"origin_choice": 2, "cell": {"a": 3.934, "c": 14.06}, "sites": [["U", "4a", 0, 0.75, 0.125], ["Si", "8e", 0, 0.25, 0.2929]], "relaxed_in": "OFR2", "starting_structure": "a calculated one from the Materials Project", "before_relaxation": {"left_out_as_compressed": true, "compared_with": "the relaxed cell, which is over 3% larger"}}, "values": {"volume_Å3_per_atom": 18.14, "density_g_per_cm3": 8.98, "formation_energy_eV_per_atom": -0.303, "band_gap_eV": 0.0, "magnetic_order": "antiferromagnetic", "net_spin_moment_μB_per_formula_unit": 0.0, "largest_atomic_spin_moment_μB": 1.76}, "notes_on_the_results": {"notes": ["Relaxed USi₂: space group I4_1/amd, 6 atoms in the primitive cell, 18.14 Å³ per atom, 8.98 g/cm³", "Neighbours: U has 12 Si (8 at 3.01 and 4 at 3.07 Å). Si has 3 Si at 2.31 Å and 6 U (4 at 3.01 and 2 at 3.07 Å). The shortest U–U distance is 3.93 Å.", "Formation energy: −0.303 eV per atom, from α-U (space group Cmcm) and Si (space group Fd-3m).", "Magnetism: antiferromagnetic, with no net moment. Spins are opposed in half of the U–U pairs at 3.93 Å and in 3/4 at 4.03 Å. The spins form (101) layers 0.9 to 2.8 Å apart, two up and two down. The moments within atomic spheres, whose radii are about 0.4 of each atom's shortest bond and so grow with it, are U ±1.76 μB.", "This is the lowest state found from eight collinear starts. On the structure relaxed from parallel spins, rougher runs with fewer k-points give the states these energies in meV per U, by the share of U–U pairs that are opposed: this order (half at 3.90 Å, 3/4 at 4.06 Å and all at 5.51 Å), −50; none at 3.90 Å, all at 4.06 Å and none at 5.51 Å, −47; all at 3.90 Å, half at 4.06 Å and none at 5.51 Å, −41; half at 3.90 Å, 3/4 at 4.06 Å and half at 5.51 Å, −41; parallel, 0. With each relaxed and with the full k-points, this state lies 57 meV per U below parallel spins. The list leaves out further states, from −22 up.", "The fillings of the 5f orbitals in these states weren't compared, so some of the difference between them may not be a coupling of the spins. A test from parallel spins can end in the filling that they have here, and so can't rule that out.", "This order strains the crystal by up to 0.5% and shifts atoms by up to 0.02 Å, which is averaged out in the structure above.", "Band gap (OFR2): none, so it is a metal. The density of states at the Fermi level, averaged over about 0.1 eV, is 1.12 per eV per atom. Spin–orbit coupling, which is left out, splits the 5f bands of uranium, and DFT can miss strong correlation in them, so the real states at the Fermi level may be quite different."]}, "run_times": {"this_calculation": ["VASP, OFR2 single point, 9 runs: from 63 s (6 atoms, 243 k-points, light settings) to 29 min (6 atoms, 400 k-points, spin-polarised) on 4 vCPUs (AMD EPYC), summing to 80 min.", "VASP, OFR2 single point, 6 runs (spin-polarised): from 14 min (12 atoms, 144 k-points, light settings) to 77 min (24 atoms, 108 k-points, light settings) on 16 vCPUs (AMD EPYC), summing to 4.2 h.", "The learned potential PET-OMat, finite-difference Hessian to precondition DFT's relaxation, 5 runs: from 8 s to 14 s (both of those: 12 atoms) on 4 vCPUs, summing to 54 s.", "VASP, OFR2 relaxation, 3 runs (spin-polarised): from 40 min (6 atoms, 243 k-points, 4 steps) to 73 min (12 atoms, 96 k-points, 6 steps) on 16 vCPUs, summing to 2.6 h.", "VASP, OFR2 relaxation (12 atoms, 225 k-points, spin-polarised, 4 steps): 75 min on 32 vCPUs (AMD EPYC).", "VASP, OFR2 relaxation, with its SCF unconverged, 3 runs (12 atoms, 96 k-points, spin-polarised): 62 to 73 min each on 16 vCPUs (AMD EPYC), summing to 3.3 h.", "VASP, check of an input that wasn't run, unfinished, 3 runs: 2 s each on 16 vCPUs (AMD EPYC), summing to 6 s.", "VASP, OFR2 single point, with its SCF unconverged, 2 runs (12 atoms, 225 k-points, spin-polarised): 85 min to 2.4 h each on 16 vCPUs (AMD EPYC).", "VASP, OFR2 single point with band energies, 2 runs (12 atoms, 225 k-points, bands at 168 k-points, spin-polarised): 37 to 69 min each on 32 vCPUs (AMD EPYC).", "Together these used 323 vCPU-hours."]}}